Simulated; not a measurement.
{"formula": "HgZn2Se3", "space_group": "Cc", "property": "point defect", "of": {"defect": "F on Se's site", "site": ["Se", "4a", 0.1405, 0.0947, 0.3961]}, "method": {"name": "HSE06 supercell at one k-point, with the atoms held where r²SCAN+rVV10 left them after a search in PBEsol, and corrected for its size", "program": "VASP 6.6.1, with our DFT code for the band gap and the permittivities, and pydefect 0.10.1 for the correction", "known_error": "Twenty donors' levels were 0.13 eV from measured ones on average, but the eight deeper than 0.1 eV were 0.3 off and the worst 1.2."}, "notes": ["Charges from +1 to −1 were calculated, in a supercell of 48 atoms whose images lie 10.8 Å apart. There, at one mean-value k-point, away from Γ, VASP relaxed 14 defect structures with PBEsol, and then, with r²SCAN+rVV10, the best at each charge that the defect held. A relaxation stops, often at its first step in the second functional, once it is predicted to gain under 4 meV more in the first or 8 meV in the second, and that gain is counted. One that runs out of steps may have up to 50 meV left. The size correction (after Kumagai and Oba) uses a static permittivity of 12.6 to 13.4 by axis. Of three sites it is on the one that is lowest at a charge of +1, by 0.41 and 0.47 eV in PBEsol. Its other charges were started only there, and on another site its levels may differ.", "Only the nearest neighbours are listed, so longer bonds may be left out.", "The remaining notes are on the crystal's structure and ground state.", "Without spin–orbit coupling, a narrow gap in r²SCAN+rVV10 of a compound of Sb, Te, Hg or Tl can be too wide as well as too narrow.", "With spin–orbit coupling a gap in r²SCAN+rVV10 is usually too narrow, so it needn't be nearer the real one than the gap without."], "structure": {"cell": {"a": 7.094, "b": 12.335, "c": 7.073, "beta": 109.09}, "sites": [["Hg", "4a", 0, 0.0873, 0], ["Zn", "4a", 0.0025, 0.417, 0.0037], ["Zn", "4a", 0.0034, 0.2545, 0.5056], ["Se", "4a", 0.1055, 0.4184, 0.3698], ["Se", "4a", 0.1379, 0.2629, 0.8726], ["Se", "4a", 0.1405, 0.0947, 0.3961]], "relaxed_in": "r²SCAN+rVV10", "starting_structure": "a calculated one from the Alexandria database"}, "values": {"host_band_gap_eV": 1.44, "stable_charges": [1, -1], "transition_levels": [{"charges": "+1/-1", "above_valence_band_eV": 1.26, "below_conduction_band_eV": 0.18}]}, "ground_state": {"method": "r²SCAN+rVV10", "program": "our DFT code", "energy_above_hull_meV_per_atom": 15, "magnetic_order": "none"}, "notes_on_the_results": {"notes": ["VASP then ran HSE06 on three of the defect's structures and on the perfect cell, with the atoms held. Those are the states that were stable in r²SCAN or might become so, and the hybrid hasn't tested any other charge. The valence-band top is the perfect cell's highest level, moved by r²SCAN's step from its k-point to the true top, and the gap of 1.4 eV is HSE06's by our DFT code. These values leave out spin–orbit coupling, which narrows the ground state's gap by 0.11 eV.", "As the Fermi level rises through the gap, the defect's charge goes from +1 to −1. (+1/−1) lies 1.26 eV above the valence-band top and 0.18 eV below the conduction-band bottom. It takes more than one electron at once (negative U), and there the charge 0 lies 0.17 eV higher by a hydrogen-like estimate.", "Counting from the valence-band top, the study from r²SCAN+rVV10's energies, in the same gap, has (+1/−1) at 1.01 eV.", "At a charge of +1, it has 2 Zn at 2.00 Å, where Se had 2 Zn at 2.43 Å and 2 Hg at 2.65 Å (of which 2 Hg are now 3.40 to 3.59 Å away), and lies 0.6 Å off the site. At a charge of −1, it has 2 Zn at 1.99 Å, where Se had 2 Zn at 2.43 Å and 2 Hg at 2.65 Å (of which 2 Hg are now 2.93 to 3.03 Å away), and lies 1.2 Å off the site, and 2 Hg atoms have moved 0.7 to 0.8 Å towards the defect's site."]}, "run_times": {"this_property": ["Our DFT code, r²SCAN single point, 2 runs (12 atoms): 14 s (36 k-points) and 34 s (135 k-points) on 4 vCPUs (AMD EPYC).", "Our DFT code, r²SCAN single point with band energies (12 atoms, 100 k-points, bands at 150 k-points): 22 s on 16 vCPUs (AMD EPYC).", "Our DFT code, r²SCAN single point with band energies, 2 runs (12 atoms): 22 s (4×4×4 k-mesh, bands at 4 k-points) and 26 s (100 k-points, bands at 5 k-points) on 4 vCPUs (AMD EPYC).", "Our DFT code, HSE06 single point (12 atoms, 4×4×4 k-mesh): 2.6 min on 16 vCPUs (AMD EPYC).", "Our DFT code, r²SCAN DFPT Γ-point phonons, permittivity and Born charges with their ground state (12 atoms, 100 k-points, further k-points of its own for the field's response): 3.1 min on 16 vCPUs (AMD EPYC).", "pydefect, finite-size charge corrections, 15 runs: 2 to 3 s each on 4 vCPUs, summing to 36 s.", "Its runs, timed or not, include those on the perfect crystal, and the semilocal search for the defect's structures."]}}